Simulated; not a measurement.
{"formula": "InAsSe3", "space_group": "C2/m", "property": "lattice thermal conductivity", "of": {"temperature_K": 600}, "method": {"name": "the phonons' Boltzmann equation by relaxation times, with three-phonon and isotope scattering, and wave-like tunnelling between branches, on forces from r²SCAN+rVV10", "program": "The DFT code and phono3py 4.13, with our own scripts for the force constants", "known_error": "In our tests near 300 K, some in PBEsol, crystals that were too anharmonic for this method or had imaginary modes came out at 0.3 to 4 times the measured value."}, "notes": ["The crystal is taken as perfectly ordered, and any mixing of its elements on one kind of site, as in a solid solution, would usually lower the conductivity, and greatly if their masses differ widely.", "An element's sites are numbered in the order in which the structure lists them.", "Wavevectors q are in the reciprocal axes of the conventional cell."], "caution": "Some of these results are doubtful; see the notes after them.", "values": {"conductivity_W_per_m_K": null}, "structure": {"cell": {"a": 16.908, "b": 3.679, "c": 10.614, "beta": 117.26}, "sites": [["In", "4i", 0.1568, 0, 0.3894], ["As", "4i", 0.441, 0, 0.2337], ["Se", "4i", 0.1451, 0, 0.9233], ["Se", "4i", 0.3182, 0, 0.4097], ["Se", "4i", 0.4313, 0, 0.8148]], "relaxed_in": "r²SCAN+rVV10", "starting_structure": "a calculated one from the Alexandria database"}, "ground_state": {"method": "r²SCAN+rVV10", "program": "dft", "energy_above_hull_meV_per_atom": 102, "magnetic_order": "none"}, "notes_on_the_results": {"notes": ["The conductivity isn't settled, since the fitted force constants give imaginary phonons, among them a long sound wave of 3i cm⁻¹ at q = (0, 1/13, 0) (in the Brillouin zone of C2/m), moving the atoms mostly along c, with 55% of its kinetic energy on Se (20% on Se2 and 19% on Se3), 30% on In and 16% on As, which may be the fit's error or a real instability.", "With the imaginary modes simply left out, phono3py gives 1.2 W/(m K) at 600 K, as a mean over directions, with principal values from 0.23 to 2.9. That is by relaxation times and tunnelling, and without four-phonon scattering. It may be far off, and counts as no value. In our test in DFT, five real crystals with modes of up to 110i cm⁻¹ came out at 0.3 to 1.9 times their measured conductivities.", "Its harmonic spectrum, by frozen waves, leaves it unsettled whether any mode is imaginary.", "The remaining notes are on the crystal's structure and ground state.", "In r²SCAN+rVV10, a gap as narrow as this crystal's is often half the real one, or less."]}, "run_times": {"this_property": ["Drawing of randomly displaced supercells: 1 s on 4 vCPUs (Intel Xeon).", "r²SCAN+rVV10 single point, 146 runs: from 10 s (30 atoms, 21 k-points) to 2.0 min (50 atoms, 28 k-points) on 16 vCPUs, summing to 93 min.", "r²SCAN DFPT permittivity and Born charges with their ground state (10 atoms, 144 k-points, further k-points of its own for the field's response): 2.6 min on 16 vCPUs (Intel Xeon).", "phono3py, harmonic phonons, after a fit of force constants to given forces (10 atoms, 798 q-points): 80 s on 16 vCPUs (AMD EPYC).", "phono3py, phonon Boltzmann transport by relaxation times with three-phonon scattering, after a fit of force constants to given forces (10 atoms, 798 q-points): 3.5 min on 16 vCPUs (AMD EPYC).", "Together these used 27 vCPU-hours."]}}